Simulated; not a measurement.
{"formula": "CaGa2MoO6", "space_group": "C2/c", "property": "magnetic ordering temperature, exchange couplings and magnons", "method": {"name": "r²SCAN+U (U = 2.7 eV on Mo) fit to collinear orders' energies, with a classical Monte Carlo", "program": "The DFT code and UppASD 6.0.2", "known_error": "On oxides and fluorides with a U it was mostly too low, and came within a quarter of the measured ordering temperature for 7 of 9 in our first test but only 1 of 11 in a second, where it gave 0.1 to 2 times the measured one, and it was far too high for a ferromagnetic iodide."}, "notes": ["The couplings are from the energies of collinear orders, with the relaxed crystal held. 16 runs were made, in cells of up to 40 atoms. The k-meshes have 20 to 40 points.", "The magnons are from linear spin-wave theory without anisotropy.", "The Curie–Weiss temperature is much rougher than an ordering temperature, and can have the wrong sign where couplings compete.", "A coupling's neighbours are the number of such pairs that an atom of its first site has, on average.", "With the same couplings, quantum spins S would have mean-field and Curie–Weiss temperatures (S + 1)/S times as large as these classical ones.", "With a U the couplings and magnons may still be too strong. Classical spins order too low, which can hide that in the temperature.", "The remaining notes are on the crystal's structure and ground state.", "The gap in r²SCAN+U may be too narrow, but a U on Mo or W can also open a gap in a crystal that is really a metal.", "r²SCAN+U can choose the wrong magnetic order, or give one to a crystal that really has none."], "values": {"neel_temperature_K": 10, "mean_field_temperature_K": 15, "curie_weiss_temperature_K": -20, "model_keeps_the_order": true, "magnon_bandwidth_meV": 4.8, "fastest_magnon_speed_km_per_s": 3.0, "slowest_magnon_speed_km_per_s": 1.1, "mean_spins_with_what_they_induce_μB": {"Mo": 2.0}, "chief_couplings": [{"pair": "Mo–Mo", "distance_Å": 5.05, "neighbours": 2, "spins": "opposed", "J_meV": -0.56}, {"pair": "Mo–Mo", "distance_Å": 5.19, "neighbours": 2, "spins": "opposed", "J_meV": -0.96}, {"pair": "Mo–Mo", "distance_Å": 5.42, "neighbours": 2, "spins": "parallel", "J_meV": -0.37}, {"pair": "Mo–Mo", "distance_Å": 5.9, "neighbours": 2, "spins": "opposed", "J_meV": -0.83}, {"pair": "Mo–Mo", "distance_Å": 5.96, "neighbours": 2, "spins": "opposed", "J_meV": 0.06}, {"pair": "Mo–Mo", "distance_Å": 6.79, "neighbours": 4, "spins": "parallel", "J_meV": 0.05}, {"pair": "Mo–Mo", "distance_Å": 8.22, "neighbours": 4, "spins": "parallel", "J_meV": -0.01}]}, "structure": {"cell": {"a": 9.644, "b": 9.565, "c": 5.421, "beta": 98.72}, "sites": [["Ca", "4e", 0, 0.0893, 0.25], ["Ga", "8f", 0.187, 0.4089, 0.2988], ["Mo", "4e", 0, 0.7227, 0.25], ["O", "8f", 0.1054, 0.2729, 0.0902], ["O", "8f", 0.1214, 0.1125, 0.646], ["O", "8f", 0.139, 0.4242, 0.6224]], "relaxed_in": "r²SCAN+U (U = 2.7 eV on Mo)", "starting_structure": "a calculated one from the Alexandria database"}, "ground_state": {"method": "r²SCAN+U", "program": "dft", "energy_above_hull_meV_per_atom": 57, "magnetic_order": "antiferromagnetic"}, "notes_on_the_results": {"notes": ["They are fitted to E = −Σ J e·e over pairs of unit vectors, so a positive J favours parallel spins. There are 7 couplings, out to 8.2 Å, which take in those of longer bonds. The fit misses the energies by 0.00 meV per spin, where those energies span 4.6 meV per spin.", "All of one atom's couplings add up to: Mo +3.98 meV. In such a sum each counts as positive where it favours this order. In the model, parallel spins lie 4.6 meV per spin above this order, with the structure held.", "In the model this order is stable against every small turn, so no spiral, canting or other order lies lower."]}, "run_times": {"this_property": ["r²SCAN+U single point, 2 runs (20 atoms, 40 k-points, spin-polarised): 19 to 28 s each on 4 vCPUs (AMD EPYC).", "r²SCAN+U single point, 14 runs (40 atoms, spin-polarised): from 15 s (20 k-points) to 24 s (24 k-points) on 16 vCPUs (AMD EPYC), summing to 4.4 min.", "UppASD, classical Heisenberg Monte Carlo temperature scan with the model's ground state and spin waves (2 spins and 18 couplings per cell, supercells of some thousands of spins): 19 s on 16 vCPUs (AMD EPYC).", "Together these used 78 vCPU-minutes."]}}